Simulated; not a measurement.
{"series": "Core levels after adsorption of O on bare silicides and aluminides", "what_changes": "the compound", "about": "These values are gathered from the members' own records, and the series may have further members that aren't given here. A pair of members is compared in the methods that have both. The methods disagree on it if two put it in opposite orders, each by more than any stated margin, and it's otherwise too close to tell if one is within that margin. Signs are counted likewise. A percentage is null where the mean size is within the margin. Agreement between methods doesn't show that they're right.", "quantities": [{"quantity": "O 1s binding energy from the Fermi level, in eV", "methods_and_checks": ["Plane-wave PAW DFT in VASP 6.6.1, as the difference of total energies with and without a core hole, corrected on a surface for the hole's periodic images. Each functional takes the same structure, which r²SCAN+rVV10 in our DFT code relaxed, mostly from a learned potential's proposal. Each element's binding energies are tied to one measured line, so the functionals' agreement on their size shows little, and it's their changes between members that test them. The runs have a frozen core, and on our test molecules r²SCAN's 2p shifts of Al, Si, P and S were on average 6 to 7% larger than all-electron PySCF's, by up to 0.6 eV, and some metals' were off by as large a share or more. A small shift whose initial- and final-state parts nearly cancel can be off by a larger one. A member with unlike atoms of an element gives the sort that its note names. Unless the quantity names an element, that atom can be of another element from one member to the next, as the one that binds comes first. Outside metals each face has its own zero, its vacuum level, so a change of binding energy between faces includes that of their potentials, and spectra wouldn't show it as it stands. Members can differ in their site and coverage, and their own records have the known errors."], "members": [{"member": "bare C54-TiSi₂(001)", "note": "1s of O, bonded to Si and Ti of the surface; its sort is unchecked against measurements", "r²SCAN": 529.89, "RPBE": 529.88, "PBEsol": 530.07}, {"member": "bare CoSi₂(111), ending in a Si–Co–Si trilayer", "note": "1s of O, bonded to 2 Si of the surface; its sort is unchecked against measurements", "r²SCAN": 530.27, "RPBE": 530.28, "PBEsol": 530.5}, {"member": "bare NiSi(010), in the setting Pnma, whose b is the shortest axis", "note": "1s of O, bonded to 2 Si of the surface; its sort is unchecked against measurements", "r²SCAN": 530.41, "RPBE": 530.39, "PBEsol": 530.55}, {"member": "bare NiAl(110)", "note": "1s of O, bonded to 2 Al and Ni of the surface; its sort is unchecked against measurements", "r²SCAN": 529.7, "RPBE": 529.74, "PBEsol": 529.93}, {"member": "bare RuAl(110)", "note": "1s of O, bonded to Al and 2 Ru of the surface; its sort is unchecked against measurements", "r²SCAN": 529.81, "RPBE": 529.9, "PBEsol": 530.11}], "agreement": {"margin": 0.1, "all methods": {"on_each_member's_sign": {"agree": 5, "disagree": 0}, "on_each_pair's_order": {"agree": 8, "disagree": 0, "too_close_to_tell": 2}}, "RPBE against r²SCAN": {"on_each_member's_sign": {"agree": 5, "disagree": 0}, "on_each_pair's_order": {"agree": 9, "disagree": 0, "too_close_to_tell": 1}, "mean_difference": 0.022, "mean_absolute_difference_as_percent_of_the_mean_size": 0.0, "mean_absolute_difference_in_changes_between_members_as_percent_of_their_mean_size": 14.4}, "PBEsol against r²SCAN": {"on_each_member's_sign": {"agree": 5, "disagree": 0}, "on_each_pair's_order": {"agree": 8, "disagree": 0, "too_close_to_tell": 2}, "mean_difference": 0.216, "mean_absolute_difference_as_percent_of_the_mean_size": 0.0, "mean_absolute_difference_in_changes_between_members_as_percent_of_their_mean_size": 19.7}}}, {"quantity": "shift from the substrate's own line, of a surface atom that the species has changed, in eV", "methods_and_checks": ["Plane-wave PAW DFT in VASP 6.6.1, as the difference of total energies with and without a core hole, corrected on a surface for the hole's periodic images. Each functional takes the same structure, which r²SCAN+rVV10 in our DFT code relaxed, mostly from a learned potential's proposal. Each element's binding energies are tied to one measured line, so the functionals' agreement on their size shows little, and it's their changes between members that test them. The runs have a frozen core, and on our test molecules r²SCAN's 2p shifts of Al, Si, P and S were on average 6 to 7% larger than all-electron PySCF's, by up to 0.6 eV, and some metals' were off by as large a share or more. A small shift whose initial- and final-state parts nearly cancel can be off by a larger one. A member with unlike atoms of an element gives the sort that its note names. Unless the quantity names an element, that atom can be of another element from one member to the next, as the one that binds comes first. Outside metals each face has its own zero, its vacuum level, so a change of binding energy between faces includes that of their potentials, and spectra wouldn't show it as it stands. Members can differ in their site and coverage, and their own records have the known errors."], "members": [{"member": "bare C54-TiSi₂(001)", "note": "2p3/2 of surface Ti bonded to 6 Si, and to O of the species; its sort is unchecked against measurements", "r²SCAN": 0.76, "RPBE": 0.72, "PBEsol": 0.72}, {"member": "bare CoSi₂(111), ending in a Si–Co–Si trilayer", "note": "2p3/2 of surface Si bonded to 2 Co and Si, and to O of the species; its sort is unchecked against measurements", "r²SCAN": -0.1, "RPBE": -0.13, "PBEsol": -0.07}, {"member": "bare NiSi(010), in the setting Pnma, whose b is the shortest axis", "note": "2p3/2 of surface Si bonded to 4 Ni and Si, and to O of the species; its sort is unchecked against measurements", "r²SCAN": 0.32, "RPBE": 0.26, "PBEsol": 0.28}, {"member": "bare NiAl(110)", "note": "2p3/2 of surface Ni bonded to 6 Al and 4 Ni, and to O of the species; its sort is unchecked against measurements", "r²SCAN": -0.42, "RPBE": -0.43, "PBEsol": -0.43}, {"member": "bare RuAl(110)", "note": "3d5/2 of surface Ru bonded to 6 Al and 4 Ru, and to O of the species; its sort is unchecked against measurements", "r²SCAN": 0.38, "RPBE": 0.34, "PBEsol": 0.35}], "agreement": {"margin": 0.1, "all methods": {"on_each_member's_sign": {"agree": 4, "disagree": 0, "too_close_to_tell": 1}, "on_each_pair's_order": {"agree": 9, "disagree": 0, "too_close_to_tell": 1}}, "RPBE against r²SCAN": {"on_each_member's_sign": {"agree": 4, "disagree": 0, "too_close_to_tell": 1}, "on_each_pair's_order": {"agree": 9, "disagree": 0, "too_close_to_tell": 1}, "mean_difference": -0.036, "mean_absolute_difference_as_percent_of_the_mean_size": 9.1, "mean_absolute_difference_in_changes_between_members_as_percent_of_their_mean_size": 3.9}, "PBEsol against r²SCAN": {"on_each_member's_sign": {"agree": 4, "disagree": 0, "too_close_to_tell": 1}, "on_each_pair's_order": {"agree": 9, "disagree": 0, "too_close_to_tell": 1}, "mean_difference": -0.018, "mean_absolute_difference_as_percent_of_the_mean_size": 7.6, "mean_absolute_difference_in_changes_between_members_as_percent_of_their_mean_size": 6.0}}}]}